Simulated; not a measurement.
{"formula": "Cr4GeC2As", "space_group": "P-6m2", "property": "relaxed structure and formation energy", "method": {"name": "r²SCAN", "program": "dft", "known_error": "On magnetic metals in our tests, it missed measured formation enthalpies by 0.08 eV per atom and volumes by 2% on average. Its competing phases and elements may have used any of our builds. Put on one zero, their energies agreed within 0.13 meV per atom in nine of ten, but about one magnetic run in fifty ended in another state."}, "notes": ["A learned potential took the relaxation's first steps, and DFT finished it. No distortion of lower symmetry was looked for, except any that an order of spins or orbitals brings, so the crystal may be unstable against one.", "The hull is built from a list of measured and predicted phases of these elements, in the same method. Most of those were relaxed by a learned potential and then loosely by DFT, which in a few left the potential's cell as it was.", "In our tests the cohesive energies of 22 transition metals missed by 0.4 eV per atom on average, and a compound carries its elements' errors in proportion.", "The states at the Fermi level are averaged over about 0.1 eV.", "A label such as Cr1 counts that element's sites, in the structure's order.", "Our list of phases has no other structure of this formula, so none was compared.", "r²SCAN puts the magnetic metals Cr, Fe and Co too low in energy beside many of their compounds, so one that has been made can seem unstable, most of all where that element is among its competing phases. In our tests, the formation energies of CoSb, Co₂P, Zr₂Co, HfCo₂, FeGe, FeSi and Cr₃Si lay about 0.1 to 0.2 eV per atom above measured ones, but those of Pt's alloys with Cr or Fe (CrPt₃, FePt, FePt₃ and Fe₃Pt) lay about as far below.", "r²SCAN can give a metal moments that are too large, or that the real one lacks, and can choose the wrong order."], "structure": {"cell": {"a": 3.082, "c": 11.616}, "sites": [["Cr", "2g", 0, 0, 0.3437], ["Cr", "2h", "1/3", "2/3", 0.17], ["Ge", "1a", 0, 0, 0], ["C", "2i", "2/3", "1/3", 0.2548], ["As", "1d", "1/3", "2/3", 0.5]], "relaxed_in": "r²SCAN", "before_relaxation": {"source": "a calculated one from the Open Quantum Materials Database", "space_group": "P-6m2", "cell": {"a": 2.994, "c": 11.69}, "sites": [["Cr", "2g", 0, 0, 0.34], ["Cr", "2h", "1/3", "2/3", 0.1673], ["Ge", "1a", 0, 0, 0], ["C", "2i", "2/3", "1/3", 0.2519], ["As", "1d", "1/3", "2/3", 0.5]]}}, "values": {"formation_energy_eV_per_atom": -0.083, "energy_above_hull_meV_per_atom": 43, "cohesive_energy_eV_per_atom": 4.57, "band_gap_eV": 0.0, "states_at_fermi_level_per_eV_per_atom": 0.54, "unenhanced_sommerfeld_coefficient_mJ_per_K2_per_mol_of_atoms": 1.28, "density_g_per_cm3": 6.6, "volume_Å3_per_atom": 11.94, "magnetic_order": "ferrimagnetic", "kind_of_order_is_decided_in_this_method": true, "net_moment_μB_per_formula_unit": 0.1, "dimensions_of_bonding": 3, "is_polar": false, "nearest_neighbours_Å": {"Cr–C": 2.03, "Cr–As": 2.54, "Cr–Ge": 2.66}, "neighbours": {"Cr1": "3 C at 2.06 Å, 3 As at 2.54 Å and 3 Cr at 2.69 Å [CrC₃As₃ octahedron, angles 75 to 97°]", "Cr2": "3 C at 2.03 Å, 3 Ge at 2.66 Å and 3 Cr at 2.69 Å", "Ge": "6 Cr at 2.66 Å and 6 Ge at 3.08 Å", "C": "6 Cr (3 at 2.03 and 3 at 2.06 Å)", "As": "6 Cr at 2.54 Å"}, "lowest_mixture_of_other_formulas": [{"formula": "Cr3GeC", "space_group": "Cmcm", "share_of_atoms": 0.625, "formation_energy_eV_per_atom": -0.04, "structure_is_from": "the Materials Project"}, {"formula": "CrAs", "space_group": "P6_3/mmc", "share_of_atoms": 0.25, "formation_energy_eV_per_atom": -0.404, "structure_is_from": "the Materials Project"}, {"formula": "C", "share_of_atoms": 0.125}], "energy_above_that_mixture_meV_per_atom": 43}, "notes_on_the_results": {"notes": ["Through its 3 C and 3 As, Cr1 shares a face with 1 Cr, edges with 9 Cr, and corners with 9 Cr (Cr–C/As–Cr 139 to 179°). Through its 3 C, Cr2 shares edges with 3 Cr, and corners with 9 Cr (Cr–C–Cr 99 to 179°). That count leaves out Ge.", "The formation energy is relative to antiferromagnetic bcc Cr, diamond Ge, graphite and black As (not its usual form)."]}, "run_times": {"relaxation_and_ground_state": ["The learned potential PET-OMat, first guess at the structure, which DFT may not use (8 atoms): 9 s on 4 vCPUs (Intel Xeon).", "r²SCAN single point, 20 runs: from 7 s (8 atoms, 432 k-points, light settings) to 32 s (8 atoms, 1,536 k-points, spin-polarised) on 4 vCPUs (Intel Xeon), summing to 5.3 min.", "r²SCAN single point, 10 runs (16 atoms, spin-polarised): from 9 s (216 k-points, light settings) to 24 s (768 k-points) on 16 vCPUs (AMD EPYC), summing to 2.2 min.", "r²SCAN relaxation, 5 runs (spin-polarised): from 16 s (8 atoms, 576 k-points, 6 steps) to 28 s (16 atoms, 288 k-points, 6 steps) on 16 vCPUs, summing to 1.8 min.", "r²SCAN relaxation (8 atoms, 576 k-points, 7 steps): 19 s on 4 vCPUs (Intel Xeon).", "r²SCAN single point with band energies (8 atoms, 1,536 k-points, bands at 204 k-points, spin-polarised): 21 s on 16 vCPUs (AMD EPYC).", "Together these used 93 vCPU-minutes."]}}